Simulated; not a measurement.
{"formula": "LaRh4In", "space_group": "F-43m", "property": "band gap", "method": {"name": "HSE06, without phonons or spin–orbit coupling", "program": "dft", "known_error": "In our tests HSE06 closed several narrow gaps, of up to 0.3 eV, and an optical one of 0.75 eV. A zero can also be false where the real crystal has a lower symmetry."}, "values": {"band_gap_eV": 0.0, "band_gap_with_spin_orbit_eV": null}, "structure": {"cell": {"a": 7.534}, "sites": [["La", "4a", 0, 0, 0], ["Rh", "16e", 0.6239, 0.6239, 0.6239], ["In", "4c", 0.25, 0.25, 0.25]], "relaxed_in": "r²SCAN", "starting_structure": "a calculated one from the Alexandria database"}, "ground_state": {"method": "r²SCAN", "program": "dft", "energy_above_hull_meV_per_atom": 95, "band_gap_eV": 0.0, "magnetic_order": "none"}, "notes_on_the_results": {"notes": ["HSE06 with spin–orbit coupling wasn't run, since so plain a metal would have no gap with it either."]}, "run_times": {"this_property": ["HSE06 single point with band energies (6 atoms, 5×5×5 k-mesh, bands at 5 k-points): 23 s on 16 vCPUs (AMD EPYC)."]}}